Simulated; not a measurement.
{"formula": "NpMn2Si2", "space_group": "I4/mmm", "property": "optical response and colour of a metal", "method": {"name": "r²SCAN", "program": "dft", "known_error": "In our tests on 21 metals, its reflectance near 633 nm missed the measured one by 4 percentage points in the median, but by 19 to 28 in copper, TiN and AuAl₂, and in an earlier test by 38 in VN."}, "notes": ["The spectrum is that of independent particles, without local fields or spin–orbit coupling. The free electrons' damping isn't calculated, but taken as 0.1 eV. The transitions between bands are smeared by 0.1 eV, and their lifetimes, which would smooth peaks and dips, are left out.", "A reflectance is a flat surface's at normal incidence, and the colour is that of its mirror reflection in daylight. They and ε are means over polarisations. The film is free-standing and has that mean ε, and the sunlight is AM1.5G. The sphere is far smaller than the wavelength, and a value for a range is a mean over photon energy.", "The lowest plasmon is taken as the first energy at which ε₁ rises through zero with an ε₂ under 2, or under 5 if that zero is sharp. The strongest peak of energy loss can lie far higher. Over 8 eV ε₁ often grazes zero, so the plasmon can be many eV wide, and another zero could have counted. Its energy hasn't been tested against measurement.", "The remaining notes are on the crystal's structure and ground state.", "A partly filled 5f shell has several states in r²SCAN, and a calculation can end in one that is up to 0.1 eV per atom above the lowest, with another gap and another ranking of the magnetic orders. In our tests, r²SCAN's volumes for metals with moments on uranium, plutonium or americium ran from 6% too small to 15% too large.", "The ground state's moments on neptunium are the spins alone, without the orbital moments that spin–orbit coupling brings. The real moments on neptunium, and their order, may be quite different, and in many such metals they vanish.", "DFT can miss strong correlation in the 5f bands of neptunium, so the real states at the Fermi level may be quite different.", "r²SCAN can give a metal moments that are too large, or that the real one lacks, and can choose the wrong order.", "r²SCAN's large moments on Mn made several metals' volumes over 5% too large in our tests."], "caution": "Some of these results are doubtful; see the notes after them.", "structure": {"cell": {"a": 4.029, "c": 10.446}, "sites": [["Np", "2a", 0, 0, 0], ["Mn", "4d", 0, 0.5, 0.25], ["Si", "4e", 0, 0, 0.3867]], "relaxed_in": "r²SCAN", "starting_structure": "a calculated one from the Materials Project"}, "values": {"unscreened_plasma_energy_of_free_electrons_eV": 1.58, "polarisation_of_plasmon_and_onset": "along c", "lowest_plasmon_eV": 16.3, "interband_onset_eV": null, "reflectance_percent": {"450 nm": 45, "550 nm": 50, "633 nm": 52, "650 nm": 53}, "permittivity_at_633_nm": {"ε1": 3.2, "ε2": 21}, "interband_ε2": {"0.5 eV": 47, "0.75 eV": 35, "1 eV": 29, "1.25 eV": 27, "1.5 eV": 24, "2 eV": 20, "3 eV": 12, "5 eV": 8.7}, "colour_CIELAB": {"L*": 76, "a*": -1, "b*": 5, "C*": 5}, "sunlight_absorbed_by_an_opaque_piece_percent": 48, "daylight_through_a_10_nm_film_percent": 24, "width_of_hyperbolic_range_eV": null, "absorption_of_a_small_sphere_in_water_um2_per_um3": {"400 to 700 nm": 15, "700 to 1350 nm": 4.6}, "mean_interband_ε2_from_800_to_2500_nm": 31}, "ground_state": {"method": "r²SCAN", "program": "dft", "energy_above_hull_meV_per_atom": 0, "magnetic_order": "antiferromagnetic"}, "notes_on_the_results": {"notes": ["The plasmon is given for light polarised along c, where the crystal conducts best. That polarisation's ε₁ first rises through zero at 0.10 eV, but with an ε₂ of 177 that is too damped to count as a plasmon. The lowest zero that is sharp, or has little loss, is the plasmon at 16.30 eV.", "For light polarised along c, the ε₂ of the transitions between bands is already over 1 at 0.3 eV, the lowest energy that is looked at, so no onset is given. A clear window, in which it stays under 1 just above the plasmon, is looked for only where the plasmon lies under 5 eV.", "At 633 nm, by axis, ε is 4.5 + 19i across c and 0.62 + 24i along c. Depending on the polarisation, it reflects 49% across c and 56% along c, a contrast of 8 points by the unrounded values.", "The absorption of a small sphere of it in water has no strong, clear peak between 0.5 and 5 eV, but rises to 46 μm² per μm³ by 5 eV. The sphere's plasmon needs ε₁ near −3.5 and a small ε₂.", "From 1.90 eV to 3.70 eV, ε₁ is negative for one polarisation and positive for another, and that is the widest of several such stretches. But to count as hyperbolic it has to be larger in size than ε₂ in both, and no such range is 0.05 eV wide. Within that stretch it comes nearest at 2.60 eV, where ε is 1.6 + 14i across c and −1.4 + 15i along c.", "These are the figures of the magnetic order that is given, and can change much with that order. The plasma energy and colour can be far off if the moments are false. Correlation, which makes the electrons of a narrow f band heavier, is left out, so the real plasma energies are probably lower. Its magnetic order, with its orbitals, has less symmetry than the structure, and so adds to any difference between polarisations. Domains, or warmth, would average that part out. r²SCAN misplaces the f levels of Np, so the transitions from or to them are unreliable.", "The order of its spins splits polarisations that the structure makes alike, so its contrast between polarisations and any hyperbolic range may owe something to that order, and aren't given as values.", "The remaining notes are on the crystal's structure and ground state.", "In its magnetic order, a distortion strains the crystal by up to 1.5% and shifts atoms by up to 0.04 Å, which is averaged out in the structure that is given."]}, "run_times": {"this_property": ["r²SCAN single point with independent-particle optics (10 atoms, 648 k-points, 95 empty bands, k·p interpolation between the k-points, spin-polarised): 34 min on 16 vCPUs (AMD EPYC)."]}}